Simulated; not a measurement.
{"formula": "BaAl2Sb2O7", "space_group": "R32", "property": "refractive index and optical absorption", "method": {"name": "r²SCAN by independent particles, moved to HSE06's gap, without excitons, local fields, phonons or spin–orbit coupling", "program": "dft", "known_error": "In our tests on 54 crystals with direct gaps over 1.2 eV, it missed the refractive index measured below the gap by 3% on average, while Abbe numbers were about a quarter too high, and absorption near the edge was often only half the measured."}, "notes": ["Local fields, which are strong in a molecule or a molecular ion, would lower the index most along its bonds, and can halve the birefringence. If p, d or f levels of Sb form a band edge, spin–orbit coupling mixes them, which can shrink the spread between polarisations.", "Coordinates of k are in the reciprocal axes of the conventional cell.", "The remaining notes are on the crystal's structure and ground state.", "The gap in r²SCAN is typically 20 to 30% too narrow, by our tests."], "structure": {"cell": {"a": 5.46, "c": 24.023}, "sites": [["Ba", "3a", 0, 0, 0], ["Al", "6c", 0, 0, 0.4286], ["Sb", "6c", 0, 0, 0.2205], ["O", "3b", 0, 0, 0.5], ["O", "18f", -0.0001, 0.5901, 0.0691]], "relaxed_in": "r²SCAN", "starting_structure": "a calculated one from the Materials Project"}, "values": {"refractive_index_at_long_wavelengths": 1.82, "electronic_permittivity": 3.29, "refractive_index_at_589_nm": 1.86, "refractive_index_at_589_nm_by_polarisation": {"across c": 1.89, "along c": 1.79}, "birefringence_at_long_wavelengths": 0.085, "birefringence_at_589_nm": 0.101, "abbe_number": 26, "onset_of_direct_absorption_at_1_per_μm_eV": 4.75, "onset_above_band_gap_eV": 0.3, "onset_of_direct_absorption_at_10_per_μm_eV": 4.75, "direct_absorption_at_589_nm_per_μm": 0, "efficiency_of_an_ideal_solar_cell_0.5_μm_thick_by_direct_absorption_percent": 0.0}, "ground_state": {"method": "r²SCAN", "program": "dft", "energy_above_hull_meV_per_atom": 1, "magnetic_order": "none"}, "notes_on_the_results": {"notes": ["Every transition is moved up by 0.73 eV, which makes the least direct gap 4.75 eV, as in HSE06. The band gap in HSE06 is 4.44 eV, and without phonons nothing is absorbed between the two.", "The transition across r²SCAN's least direct gap, at a point near k = (0.32, 0.34, 0.75), is allowed: its Kane energy 2|p|²/m is 2.4 eV, as a mean over polarisations (3.6 across c and 0.07 along c). That is summed over the 2 transitions within about 0.03 eV of the lowest.", "Some polarisation reaches 1 per μm at 4.75 eV, and at 4.95 eV all of them do, a spread of 0.21 eV. By axis, it is first reached at 4.75 eV across c and 4.95 eV along c.", "Up to 12 eV, the mean ε₂, smoothed, has peaks of 3.9 at 5.4 eV, 2.4 at 6.4 eV, 3.3 at 8.0 eV and 3.4 at 9.4 eV.", "The onsets share the error of HSE06's gap. In our tests on crystals other than halides to which it gave 4 to 6 eV, HSE06 missed 14 measured band gaps by 0.4 eV on average, nearly always too narrow, and 28 edges of absorption by as much, either way."]}, "run_times": {"this_property": ["HSE06 single point with band energies (12 atoms, 36 k-points, bands at 2 k-points): 23 s on 16 vCPUs (AMD EPYC).", "r²SCAN single point with independent-particle optics, 2 runs (12 atoms, 108 k-points): 19 s (1 k-point for the optics, 29 empty bands) and 11 min (47 empty bands) on 4 vCPUs (AMD EPYC).", "Together these used 51 vCPU-minutes."]}}